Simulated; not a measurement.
{"formula": "Hg5CrO6", "space_group": "C2/c", "property": "Bader charges", "method": {"name": "r²SCAN+U (U = 1 eV on Cr), with Bader's analysis of the density", "program": "our DFT code", "known_error": "In our tests on over 100 crystals, our DFT code's and VASP's mean charges of an element differed by 0.01 e in the median, and by about 0.3 e at most, in perchlorates, where our DFT code's match a calculation with all the electrons."}, "notes": ["Sites are numbered by element in the order of the structure's list, and are given only where an element's atoms differ by 0.05 e or more.", "A Bader charge is not an oxidation state: in a salt it's usually smaller, and in an alloy it also counts how the atoms share the space.", "Our own script averages the atoms' charges, and gives any maximum of the density on a bond between two like atoms of a non-metal or metalloid to those atoms.", "The values leave out spin–orbit coupling.", "The remaining notes are on the crystal's structure and ground state.", "In our tests on oxides, the gap in r²SCAN with a U missed measured ones by 0.5 eV on average, and was about as often too wide as too narrow."], "values": {"mean_charges_e": {"Hg": 0.71, "Cr": 2.18, "O": -0.96}, "charges_of_unlike_sites_e": {"Hg1": 1.02, "Hg2": 0.64, "Hg3": 0.63, "O1": -0.94, "O2": -0.93, "O3": -0.99}, "mean_basin_volumes_Å3": {"Hg": 24.1, "Cr": 7.4, "O": 14.8}}, "structure": {"cell": {"a": 11.245, "b": 11.748, "c": 6.677, "beta": 98.05}, "sites": [["Hg", "4a", 0, 0, 0], ["Hg", "8f", 0.1615, 0.226, 0.2909], ["Hg", "8f", 0.226, 0.4245, 0.1955], ["Cr", "4e", 0, 0.6824, 0.25], ["O", "8f", 0.0049, 0.2353, 0.5508], ["O", "8f", 0.1216, 0.3977, 0.791], ["O", "8f", 0.1428, 0.0506, 0.365]], "relaxed_in": "r²SCAN+U (U = 1 eV on Cr)", "starting_structure": "a measured one from the Crystallography Open Database"}, "ground_state": {"method": "r²SCAN+U", "program": "our DFT code", "energy_above_hull_meV_per_atom": 0, "magnetic_order": "none"}, "run_times": {"this_property": ["Our DFT code, r²SCAN+U single point with Bader charges (24 atoms, 96 k-points): 30 s on 16 vCPUs (Intel Xeon)."]}}